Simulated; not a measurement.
{"formula": "Sr2MnSb2", "space_group": "Pnma", "property": "effective masses", "method": {"name": "r²SCAN+rVV10 without spin–orbit coupling or phonons, as the bare bands' conductivity masses, averaged over each edge's carriers at 300 K", "program": "The DFT code and BoltzTraP2 26.3.1", "known_error": "We have no test on magnets, whose masses depend strongly on the functional."}, "notes": ["A carrier's mass is the harmonic mean over directions.", "The distance to the next band is the least at one k-point, among the states within 0.1 eV of the edge.", "Spin–orbit coupling on its heavy atoms can change the masses markedly.", "The moments are held in their order, which a real crystal may have lost at 300 K. Another order, even of nearly the same energy, can halve or double a heavy mass.", "Coordinates of k are in the reciprocal axes of the conventional cell.", "The remaining notes are on the crystal's structure and ground state.", "Without a U, the gap in r²SCAN+rVV10 of a compound with moments on an open d shell can be several times too narrow.", "r²SCAN+rVV10 can choose the wrong magnetic order, or give one to a crystal that really has none."], "structure": {"cell": {"a": 15.971, "b": 14.508, "c": 8.255}, "sites": [["Sr", "4c", 0.1256, 0.25, 0.0035], ["Sr", "4c", 0.3733, 0.25, 0.0923], ["Sr", "8d", 0.1091, 0.0597, 0.6264], ["Sr", "8d", 0.1146, 0.5987, 0.0875], ["Mn", "4c", 0.0783, 0.25, 0.4033], ["Mn", "8d", 0.2024, 0.0876, 0.2586], ["Sb", "4c", 0.0013, 0.25, 0.707], ["Sb", "4c", 0.2478, 0.25, 0.4163], ["Sb", "8d", 0.0254, 0.0961, 0.2413], ["Sb", "8d", 0.2485, 0.5691, 0.4331]], "relaxed_in": "r²SCAN+rVV10", "starting_structure": "a measured one from the Crystallography Open Database"}, "values": {"electron_mass_mₑ": 1.5, "electron_masses_by_direction_mₑ": {"along c": 0.63, "along b": 4.0, "along a": 7.1}, "electron_density_of_states_mass_mₑ": 1.9, "effective_density_of_conduction_states_at_300_K_per_cm3": 6.6e+19, "conduction_bottom_at": "zone-boundary point k = (0, 0, 0.5)", "distance_to_the_next_conduction_band_of_its_spin_eV": 0.0, "hole_mass_mₑ": 1.2, "hole_masses_by_direction_mₑ": {"along c": 0.64, "along b": 1.2, "along a": 15}, "hole_density_of_states_mass_mₑ": 1.4, "effective_density_of_valence_states_at_300_K_per_cm3": 4.3e+19, "valence_top_at": "Γ", "distance_to_the_next_valence_band_of_its_spin_eV": 0.13}, "ground_state": {"method": "r²SCAN+rVV10", "program": "dft", "energy_above_hull_meV_per_atom": 0, "magnetic_order": "antiferromagnetic"}, "run_times": {"this_property": ["r²SCAN+rVV10 single point with band energies, 10 runs (60 atoms, 24 k-points, spin-polarised): from 2.7 min (bands at 16 k-points) to 18 min (bands at 160 k-points) on 16 vCPUs, summing to 2.1 h.", "BoltzTraP2, band interpolation and Boltzmann transport (60 atoms, 36 bands, 594 irreducible k-points): 20 s on 4 vCPUs (AMD EPYC).", "Together these used 34 vCPU-hours."]}}